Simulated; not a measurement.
{"formula": "LuNbOs2", "space_group": "P4/mmm", "property": "relaxed structure and formation energy", "method": {"name": "r²SCAN", "program": "dft", "known_error": "On alloys and other crystals with few anions or none in our tests, it missed measured formation enthalpies by 0.05 eV per atom and volumes by 1.5% on average. Its competing phases and elements may have used any of our builds. Put on one zero, their energies agreed within 0.13 meV per atom in nine of ten, but about one magnetic run in fifty ended in another state."}, "notes": ["A learned potential took the relaxation's first steps, and DFT finished it. No distortion of lower symmetry was looked for, except any that an order of spins or orbitals brings, so the crystal may be unstable against one.", "The values with spin–orbit coupling rest on a further run, with no atom moved. All the others leave it out.", "The hull is built from a list of measured and predicted phases of these elements, in the same method. Most of those were relaxed by a learned potential and then loosely by DFT, which in a few left the potential's cell as it was.", "In our tests the cohesive energies of 22 transition metals missed by 0.4 eV per atom on average, and a compound carries its elements' errors in proportion.", "The states at the Fermi level are averaged over about 0.1 eV.", "The formation energy is relative to hcp Lu (ferromagnetic in r²SCAN, unlike the real metal; the moments lower that metal by about 25 meV per Lu atom), bcc Nb and hcp Os."], "values": {"formation_energy_eV_per_atom": -0.389, "energy_above_hull_meV_per_atom": 0, "cohesive_energy_eV_per_atom": 7.14, "band_gap_eV": 0.0, "states_at_fermi_level_per_eV_per_atom": 0.18, "unenhanced_sommerfeld_coefficient_mJ_per_K2_per_mol_of_atoms": 0.43, "density_g_per_cm3": 15.67, "volume_Å3_per_atom": 17.17, "magnetic_order": "none", "formation_energy_with_spin_orbit_eV_per_atom": -0.388, "band_gap_with_spin_orbit_eV": 0.0, "states_at_fermi_level_with_spin_orbit_per_eV_per_atom": 0.18, "dimensions_of_bonding": 3, "is_polar": false, "nearest_neighbours_Å": {"Nb–Os": 2.73, "Lu–Os": 2.9}, "neighbours": {"Lu": "8 Os at 2.90 Å, 4 Lu at 3.22 Å and 2 Nb at 3.32 Å", "Nb": "8 Os at 2.73 Å, 4 Nb at 3.22 Å and 2 Lu at 3.32 Å", "Os": "4 Nb at 2.73 Å, 4 Lu at 2.90 Å and 5 Os (1 at 3.03 and 4 at 3.22 Å)"}, "lowest_mixture_of_other_formulas": [{"formula": "LuOs2", "space_group": "P6_3/mmc", "share_of_atoms": 0.375, "formation_energy_eV_per_atom": -0.407, "structure_is_from": "the Materials Project"}, {"formula": "Lu2NbOs3", "space_group": "P6_3/mmc", "share_of_atoms": 0.375, "formation_energy_eV_per_atom": -0.404, "structure_is_by_analogy": true}, {"formula": "Nb3Os", "space_group": "Pm-3n", "share_of_atoms": 0.25, "formation_energy_eV_per_atom": -0.308, "structure_is_from": "the Materials Project"}], "energy_above_that_mixture_meV_per_atom": -8}, "structure": {"cell": {"a": 3.217, "c": 6.638}, "sites": [["Lu", "1a", 0, 0, 0], ["Nb", "1b", 0, 0, 0.5], ["Os", "2h", 0.5, 0.5, 0.2716]], "relaxed_in": "r²SCAN", "before_relaxation": {"source": "a calculated one from the Alexandria database", "space_group": "P4/mmm", "cell": {"a": 3.235, "c": 6.634}, "sites": [["Lu", "1a", 0, 0, 0], ["Nb", "1b", 0, 0, 0.5], ["Os", "2h", 0.5, 0.5, 0.2687]]}}, "notes_on_the_results": {"notes": ["Another structure of this formula, one built by analogy in space group Fm-3m, lies 39 meV per atom above the crystal.", "The relaxed crystal is itself among the listed phases, one from Alexandria.", "No lower state came from starting with parallel spins.", "Its electrons could fill whole bands, but these overlap the next by at least 1.48 eV."]}, "run_times": {"relaxation_and_ground_state": ["The learned potential PET-MAD, first guess at the structure, which DFT may not use (4 atoms): 14 s on 4 vCPUs (AMD EPYC).", "r²SCAN single point, 4 runs (4 atoms): from 5 s (486 k-points, light settings) to 10 s (486 k-points, spin-polarised, light settings) on 4 vCPUs (Intel Xeon), summing to 30 s.", "r²SCAN relaxation (4 atoms, 512 k-points, 5 steps): 13 s on 4 vCPUs (Intel Xeon).", "r²SCAN relaxation (4 atoms, 3,072 k-points, 5 steps): 10 s on 16 vCPUs (AMD EPYC).", "r²SCAN single point with band energies (4 atoms, 576 k-points, bands at 277 k-points): 12 s on 4 vCPUs (Intel Xeon).", "r²SCAN single point with density of states (4 atoms, 2,000 k-points): 22 s on 4 vCPUs (Intel Xeon).", "r²SCAN+SOC single point with density of states (4 atoms, 2,000 k-points): 17 s on 16 vCPUs (Intel Xeon).", "Together these used 13 vCPU-minutes."]}}